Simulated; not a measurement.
{"formula": "HfFeH3", "space_group": "Cmcm", "property": "band gap", "method": {"name": "HSE06, without phonons or spin–orbit coupling, but for the values that name the coupling", "program": "our DFT code", "known_error": "In our tests on 44 magnetic insulators of 3d metals, HSE06 missed the measured gap, mostly an edge of absorption, by 0.7 eV on average, and was usually too wide."}, "notes": ["Whether the gap is direct is judged in the zone of the magnetic cell, which is twice as large as the crystal's primitive cell and folds its bands.", "HSE06 can open a false gap in a magnetic chalcogenide, pnictide or intermetallic compound of V, Cr, Fe, Co or Ni that is really a metal, or make a real gap far too wide: in one of our tests three times the measured one.", "That is with the moments along c, and is only an estimate, since a magnet's band edges may be other states in the two methods.", "The remaining notes are on the crystal's structure and ground state.", "r²SCAN can choose the wrong magnetic order, or give one to a crystal that really has none.", "r²SCAN puts the magnetic metals Cr, Fe and Co too low in energy beside many of their compounds, so this crystal's energy above the hull may be too high."], "caution": "The crystal's structure or ground state is in some doubt; see the notes after the results.", "values": {"band_gap_eV": 0.91, "gap_type": "indirect", "least_direct_gap_eV": 1.31, "band_gap_with_spin_orbit_eV": 0.91}, "structure": {"cell": {"a": 3.486, "b": 10.333, "c": 4.307}, "sites": [["Hf", "4c", 0, 0.1254, 0.25], ["Fe", "4c", 0, 0.417, 0.25], ["H", "4c", 0, 0.9176, 0.25], ["H", "8f", 0, 0.3087, 0.5081]], "relaxed_in": "r²SCAN", "starting_structure": "a calculated one, made by putting other elements into a structure from the Materials Project or the Crystallography Open Database and relaxing it with the learned potential PET-OMat"}, "ground_state": {"method": "r²SCAN", "program": "our DFT code", "energy_above_hull_meV_per_atom": 34, "band_gap_eV": 0.16, "band_gap_with_spin_orbit_eV": 0.16, "magnetic_order": "antiferromagnetic"}, "repeats": [{"of": "relaxation and ground state", "report": ["VASP relaxed HfFeH₃ again in r²SCAN, from our DFT code's structure but with its own starting spins, with VASP's own PAW files and energies of the elements. Our DFT code's values are in brackets.", "It has space group Cmcm, with a = 3.483 Å (3.486 Å), b = 10.317 Å (10.333 Å), c = 4.301 Å (4.307 Å), and no atom shifted by more than 0.002 Å within the cell.", "Formation energy: −0.333 eV per atom (−0.324).", "Volume: 7.73 Å³ per atom (7.76).", "Gap in HSE06: 0.93 eV (0.91).", "Gap in r²SCAN: 0.15 eV (0.16).", "Net moment: 0.00 μB per formula unit (0.00).", "Largest site moment: 0.95 μB (0.96).", "Magnetism: antiferromagnetic, with no net moment. Spins are opposed in all of the Fe–Fe pairs at 2.75 Å and in all at 3.48 Å. The spins form alternating (112) layers, 1.8 Å apart. The moments within atomic spheres, whose radii are about 0.4 of each atom's shortest bond and so grow with it, are Fe ±0.95 μB.", "This is the lowest state found from 15 collinear starts. On the structure relaxed from parallel spins, rougher runs with fewer k-points give the states these energies in meV per Fe, by the share of Fe–Fe pairs that are opposed: this order (all at 2.73 Å, all at 3.45 Å, none at 4.40 Å and half at 4.42 Å), −139; half at 2.73 Å, all at 3.45 Å, half at 4.40 Å and half at 4.42 Å (0.8 μB on Fe), −111; all at 2.73 Å, none at 3.45 Å, all at 4.40 Å and none at 4.42 Å, −105; all at 2.73 Å, none at 3.45 Å, all at 4.40 Å and all at 4.42 Å, −102; no moments, 0. With each relaxed and with the full k-points, this state lies 82 meV per Fe below parallel spins. The list leaves out further states, from −91 up.", "For the gap, VASP ran HSE06 on a coarse k-mesh. Its gap is corrected by the change in our DFT code's from that mesh to the ground state's, which is +0.03 eV."], "run_times": {"this_calculation": ["The learned potential PET-OMat, finite-difference Hessian to precondition DFT's relaxation, 16 runs: from 8 s to 11 s (both of those: 10 atoms) on 4 vCPUs, summing to 2.5 min.", "Our DFT code, HSE06 single point with band energies (20 atoms, 9 k-points, bands at 3 k-points, spin-polarised): 12 s on 16 vCPUs (AMD EPYC)."]}}], "notes_on_the_results": {"notes": ["Spin–orbit coupling doesn't change the gap in r²SCAN on this structure, and so is taken not to change HSE06's.", "The remaining notes are on the crystal's structure and ground state.", "Calculated moments can open a gap as narrow as this crystal's in one that is really a metal, as r²SCAN's do in TaSe₂, though a real gap may also be wider."]}, "run_times": {"this_property": ["Our DFT code, HSE06 single point with band energies, 2 runs (20 atoms, 50 k-points, bands at 8 k-points, spin-polarised): 23 to 80 s each on 16 vCPUs.", "Our DFT code, PBEsol+U single point, 4 runs (20 atoms, 18 k-points, spin-polarised): 11 to 13 s each on 4 vCPUs (Intel Xeon), summing to 48 s.", "Our DFT code, PBEsol+U search for the lowest filling of the orbitals (20 atoms, 18 k-points, spin-polarised, light settings): 97 s on 4 vCPUs (Intel Xeon).", "Together these used 37 vCPU-minutes."]}}